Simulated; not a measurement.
{"formula": "AmTeO5", "space_group": "P-1", "property": "refractive index and optical absorption", "method": {"name": "r²SCAN by independent particles, moved to HSE06's gap, without excitons, local fields, phonons or spin–orbit coupling", "program": "dft", "known_error": "We have no test on magnets, and in our tests on 54 other crystals with direct gaps over 1.2 eV, it missed the refractive index measured below the gap by 3% on average."}, "notes": ["Spin–orbit coupling, which is left out, splits a partly filled f shell, and may change the gap and this spectrum markedly.", "The onsets share the error of HSE06's gap. We have no test on such magnets, and in our tests on four magnetic dioxides of actinides HSE06 missed the measured gap by 0.3 eV on average.", "The remaining notes are on the crystal's structure and ground state.", "Nearly all the compounds of Am from which the hull is built are copies of like elements' compounds, so a missing competing phase is likelier than usual.", "A partly filled 5f shell has several states in r²SCAN, and a calculation can end in one that is up to 0.1 eV per atom above the lowest, with another gap and another ranking of the magnetic orders. An order of the 5f electrons can distort a crystal far more here than it really does: in our tests it strained a cubic one by 3.5%. In our tests against measurement, r²SCAN bound trivalent americium too weakly, by about 0.8 eV for each Am atom, and tetravalent by 0.4. So it can make americium divalent where it really isn't.", "r²SCAN puts the filled 5f levels of americium too high and the empty ones too low, so the real gap may be much wider than r²SCAN's, as it was by 1.5 to 2 eV in our tests of three dioxides.", "r²SCAN can choose the wrong magnetic order, or give one to a crystal that really has none."], "caution": "Some of these results are doubtful; see the notes after them.", "values": {"refractive_index_at_long_wavelengths": 2.14, "electronic_permittivity": 4.6, "refractive_index_at_589_nm": 2.32, "refractive_index_at_589_nm_by_polarisation": {"at 34° from c": 2.17, "at 56° from a": 2.23, "at 34° from a": 2.53}, "birefringence_at_long_wavelengths": 0.275, "birefringence_at_589_nm": 0.365, "abbe_number": null, "onset_of_direct_absorption_at_1_per_μm_eV": 2.44, "onset_above_band_gap_eV": 0.11, "onset_of_direct_absorption_at_10_per_μm_eV": 2.63, "direct_absorption_at_589_nm_per_μm": 0, "efficiency_of_an_ideal_solar_cell_0.5_μm_thick_by_direct_absorption_percent": 12.8}, "structure": {"cell": {"a": 5.358, "b": 5.48, "c": 7.61, "alpha": 69.11, "beta": 69.84, "gamma": 72.71}, "sites": [["Am", "2i", 0.4651, 0.5302, 0.2483], ["Te", "1a", 0, 0, 0], ["Te", "1b", 0, 0, 0.5], ["O", "2i", 0.0578, 0.9081, 0.2596], ["O", "2i", 0.2602, 0.6757, 0.9906], ["O", "2i", 0.2696, 0.6807, 0.5448], ["O", "2i", 0.2762, 0.1993, 0.3697], ["O", "2i", 0.2886, 0.1831, 0.8889]], "relaxed_in": "r²SCAN", "starting_structure": "a guess, made by putting other elements into another crystal's structure, with its cell estimated from like compounds, by learned potentials and a fit to DFT's volumes"}, "ground_state": {"method": "r²SCAN", "program": "dft", "energy_above_hull_meV_per_atom": 17, "magnetic_order": "antiferromagnetic", "kind_of_order_is_decided_in_this_method": false}, "notes_on_the_results": {"notes": ["Every transition is moved up by 1.72 eV, which makes the least direct gap 2.44 eV, as in HSE06. The band gap in HSE06 is 2.33 eV, and without phonons nothing is absorbed between the two.", "The transition across r²SCAN's least direct gap is forbidden or nearly so: its Kane energy 2|p|²/m is under 0.01 eV. No transition at that point up to 3.0 eV higher has a mean Kane energy of 1 eV.", "The polarisations' onsets lie close together: their spread, from where one reaches 1 per μm to where all do, is 0.04 eV.", "Up to 9 eV, the mean ε₂, smoothed by 0.1 eV, has peaks of 2.8 at 2.8 eV and 2.9 at 6.2 eV.", "The mean index rises by 0.2780 from 656 to 486 nm, for an Abbe number of 4.7, which doesn't count, since the crystal absorbs at or near those wavelengths.", "Sunlight (AM1.5G) offers 8.4 mA/cm² above the band gap of 2.33 eV, of which a film 500 nm thick on a mirror, with no reflection at its front, absorbs 6.9 by direct transitions. With only the radiative loss of a perfect absorber with that gap, a film's efficiency would be 12.8%. That is as uncertain as the absorption near the edge.", "The shift exceeds the gap that it corrects, so the strength of the absorption near the edge is uncertain. Where that absorption is strong, the index is uncertain too, even at long wavelengths. In a magnet one shift for all transitions is crude, and those within an ion's own shell, which colour many such crystals, are missing. With Am, spin–orbit coupling could lower the edge by anything from almost nothing to about 1.2 eV, and no value from this spectrum is corrected for that. If p, d or f levels of Am and Te form a band edge, spin–orbit coupling mixes them, which can brighten a weak or forbidden transition, though not one that parity forbids. r²SCAN misplaces the f levels of Am, so the transitions from or to them are unreliable.", "The remaining notes are on the crystal's structure and ground state.", "The crystal's relaxation began in space group C2/c with 14 atoms in the primitive cell, and didn't keep that symmetry.", "The ground state's moments on americium are the spins alone, without the orbital moments that spin–orbit coupling brings. The real moments on americium, and their order, may be quite different, or they may vanish."]}, "run_times": {"this_property": ["HSE06 single point with band energies, 2 runs (28 atoms, 24 k-points, bands at 7 k-points, spin-polarised): 29 to 40 min each on 16 vCPUs.", "PBEsol+U single point, 2 runs (28 atoms, 9 k-points, spin-polarised): 21 to 37 s each on 4 vCPUs (Intel Xeon).", "PBEsol+U search for the lowest filling of the orbitals (28 atoms, 9 k-points, spin-polarised, light settings): 1.9 min on 4 vCPUs (Intel Xeon).", "r²SCAN single point with independent-particle optics, 2 runs (28 atoms, 120 k-points, spin-polarised): 2.8 min (1 k-point for the optics, 84 empty bands) and 59 min (131 empty bands, k·p interpolation between the k-points) on 16 vCPUs.", "Together these used 35 vCPU-hours."]}}